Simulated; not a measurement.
{"formula": "KBaUCl6", "space_group": "P-31c", "property": "relaxed structure and formation energy", "method": {"name": "r²SCAN+U (U = 1 eV on uranium)", "program": "dft", "known_error": "On oxides and halides of Ce and uranium in our tests, it missed measured formation enthalpies by 0.04 eV per atom on average."}, "notes": ["A learned potential took the relaxation's first steps, and DFT finished it. No distortion of lower symmetry was looked for, except any that an order of spins or orbitals brings, so the crystal may be unstable against one.", "The values with spin–orbit coupling rest on a further run, with no atom moved and the spins started along c. All the others leave it out.", "The hull is built from a list of measured and predicted phases of these elements, in the same method. Most of those were relaxed by a learned potential and then loosely by DFT, which in a few left the potential's cell as it was.", "The energies of the metals with a U, and of O₂, F₂ and Cl₂, each have a shift that is fitted to measured formation enthalpies.", "The formation energy is relative to bcc K, bcc Ba, uranium's fitted energy and Cl₂'s fitted energy.", "Our list of phases has no other structure of this formula, so none was compared.", "The moments on uranium are the spins alone, without the orbital moment, which opposes the spin and is usually as large or larger. The real moments on uranium, and their order, may be quite different, or they may vanish.", "Uranium has no stable isotope, so this crystal is radioactive.", "The formation energy isn't corrected for spin–orbit coupling.", "In our tests on UO₂, CeO₂ and CeF₃, the gap in r²SCAN+U was about 1 to 3 eV too narrow (against the measured gaps in Chen and Kaltsoyannis, J. Phys. Chem. C 126, 11426, 2022; Lukens et al., Chemical Science, 2023; and Itoh et al., Journal of Luminescence, 2009).", "With spin–orbit coupling a gap in r²SCAN+U is usually too narrow, so it needn't be nearer the real one than the gap without.", "r²SCAN+U can choose the wrong magnetic order, or give one to a crystal that really has none."], "caution": "Some of these results are doubtful; see the notes after them.", "values": {"formation_energy_eV_per_atom": -2.438, "energy_above_hull_meV_per_atom": 79, "band_gap_eV": 2.52, "gap_is_direct": true, "least_direct_gap_eV": 2.52, "density_g_per_cm3": 3.22, "volume_Å3_per_atom": 35.96, "magnetic_order": "ferromagnetic", "kind_of_order_is_decided_in_this_method": false, "net_moment_μB_per_formula_unit": 3.0, "band_gap_with_spin_orbit_eV": 2.28, "dimensions_of_bonding": 3, "is_polar": false, "nearest_neighbours_Å": {"U–Cl": 2.78, "Ba–Cl": 3.08, "K–Cl": 3.19}, "neighbours": {"K": "6 Cl at 3.19 Å [KCl₆ octahedron, angles 83 to 97°]", "Ba": "6 Cl at 3.08 Å [BaCl₆ octahedron, angles 75 to 98°]", "U": "6 Cl at 2.78 Å [UCl₆ octahedron, angles 85 to 93°]", "Cl": "1 U at 2.78 Å, 1 Ba at 3.08 Å and 1 K at 3.19 Å"}, "lowest_mixture_of_other_formulas": [{"formula": "KUCl4", "space_group": "Pnma", "share_of_atoms": 0.667, "formation_energy_eV_per_atom": -2.308, "structure_is_from": "our own calculations"}, {"formula": "BaCl2", "space_group": "Fm-3m", "share_of_atoms": 0.333, "formation_energy_eV_per_atom": -2.935, "structure_is_from": "the Materials Project"}], "energy_above_that_mixture_meV_per_atom": 79}, "structure": {"cell": {"a": 7.757, "c": 12.423}, "sites": [["K", "2b", 0, 0, 0], ["Ba", "2c", "1/3", "2/3", 0.25], ["U", "2d", "2/3", "1/3", 0.25], ["Cl", "12i", 0.0294, 0.3699, 0.6283]], "relaxed_in": "r²SCAN+U (U = 1 eV on uranium)", "before_relaxation": {"source": "a calculated one from the Alexandria database", "space_group": "P-31c", "cell": {"a": 7.76, "c": 12.952}, "sites": [["K", "2b", 0, 0, 0], ["Ba", "2c", "1/3", "2/3", 0.25], ["U", "2d", "2/3", "1/3", 0.25], ["Cl", "12i", 0.0322, 0.373, 0.632]]}}, "notes_on_the_results": {"notes": ["Through its 6 Cl, Ba shares edges with 3 U. Through its 6 Cl, U shares edges with 3 Ba. That count leaves out K.", "The BaCl₂ in the mixture lies 4 meV per atom below its usual form, which is in space group Pnma (COD 1528836).", "The magnetic order is undecided, since the lowest states are too close to rank with confidence. The spins lie 7.7 Å or more apart and hardly couple, so they would be paramagnetic at all but the lowest temperatures.", "The gap depends on the order: in r²SCAN+U and on the same k-points, another state, with opposed spins and no net moment, has a gap that is 0.05 eV wider.", "Occupations of the f shells' natural orbitals, out of 1 for each spin, with U = 1 eV on uranium: U, majority 1.00 × 3, 0.05, 0.04 × 2, 0.00 and minority 0.04, 0.03 × 2, 0.01 × 3, 0.00. These 5f orbitals are found without spin–orbit coupling, which would mix them, so the real states are combinations of them.", "The electrons with a U may settle in several states, and this is the lowest that a search found in this cell.", "The band gap is direct, at M. Both edges of the gap belong to the majority spin."]}, "run_times": {"relaxation_and_ground_state": ["The learned potential PET-OMat, first guess at the structure, which DFT may not use (18 atoms): 8 s on 4 vCPUs (AMD EPYC).", "r²SCAN+U single point, 10 runs (18 atoms): from 44 s (12 k-points, light settings) to 19 min (18 k-points, spin-polarised) on 4 vCPUs (Intel Xeon), summing to 43 min.", "r²SCAN+U single point, 3 runs (36 atoms, spin-polarised, light settings): from 26 s (6 k-points) to 45 s (16 k-points) on 16 vCPUs (Intel Xeon), summing to 1.8 min.", "r²SCAN+U search for the lowest filling of the orbitals, 2 runs (18 atoms, 2×2×2 k-mesh, spin-polarised, light settings): 42 s to 15 min each on 4 vCPUs (Intel Xeon).", "r²SCAN+U relaxation, 3 runs (18 atoms, spin-polarised): from 65 s (75 k-points, 2 steps) to 3.1 min (18 k-points, 10 steps) on 16 vCPUs (Intel Xeon), summing to 5.9 min.", "r²SCAN+U single point with band energies, 3 runs (18 atoms, spin-polarised): from 28 s (12 k-points, bands at 12 k-points) to 69 s (75 k-points, bands at 35 k-points) on 16 vCPUs (Intel Xeon), summing to 2.4 min.", "r²SCAN+U+SOC single point with band energies, 2 runs (18 atoms, 12 k-points): 3.0 min (bands at 12 k-points) and 10 min (with a search for the band edges over many further k-points) on 16 vCPUs (Intel Xeon).", "Together these used 10 vCPU-hours."]}}